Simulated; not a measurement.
{"material": "amorphous Nb₀.₉Zr₀.₁O₂.₄₅ on monolayer WS₂", "family": "amorphous insulators on monolayer channels", "design": {"channel": "WS2", "host": "Nb", "guest": "Zr", "share": 0.1, "nitrogen": 0}, "what": "one periodic stack of amorphous Nb₀.₉Zr₀.₁O₂.₄₅ and monolayer WS₂, with two interfaces", "formula": "Nb28W12Zr3H8O80S24", "method": "A stack is periodic, with one perfect trigonal prismatic sheet of 12 formula units between the two faces of a film of the insulator. The film was melted and quenched alone by the learned potential PET-MAD, with every mass set to 25 u, and four hydrogens on each face, which extra anions balance (two H₂O in an oxide). Restraints kept it within 21 Å, the anions apart, and each hydrogen on an anion near its face. That potential, with D3's dispersion, laid the sheet on the film and set the stack's height. Then r²SCAN+rVV10 relaxed its atoms for up to about eight steps at Γ, and r²SCAN at one other k-point lined up the sheet and the film's middle by the potentials at their atoms. The insulator's edges are medians over 6 cells of the glass alone, which PET-MAD quenched and r²SCAN relaxed. They are from PBE0 with 1/ε∞ of exact exchange, in one snapshot of PET-MAD's zero-point and 300 K vibrations. The sheet is cut from the 2H crystal, as r²SCAN+rVV10 relaxes that. Its edges are the free sheet's in HSE06, each moved as spin–orbit coupling moves r²SCAN's. The code is our DFT code, but for the crystal, the spin–orbit shifts and the glass's ε∞, which are VASP's.", "check_against_measurements": {"summary": "This method failed its check, against 20 barriers for holes by photoemission on MoS₂ and WS₂ of one or more layers. A change of insulator was 1.31 eV off (root mean square), where 0.5 was allowed and predicting no change gives 1.28. The values were 1.0 eV off, and the worst, one each of TiO₂ and ZnO, 2.5 eV. Three changes of channel on silica were 0.95 eV off, against 0.57. Six conduction edges by internal photoemission were from 0.4 eV too low to 1.4 eV too high. These figures are from before hydrogen was tethered to the anions in the melt. The channel's gap, which the barrier for electrons subtracts, is unchecked, as are the density, the permittivity and the bonds.", "properties": {}}, "caveats": ["The barriers rest on the dipoles of the film's faces, which the potential and the assumed amount of hydrogen set, and the standard errors leave that out. The potential feels no long-range field, and nothing keeps a film unpolarised. So a stack's barriers are for the film's middle, between faces whose own can differ by 2 eV. An insulator that is grown on a sheet may meet it quite differently, and its screening of the sheet's gap isn't included.", "A stack has a gap if r²SCAN gives it over 0.3 eV at its one k-point. The others are averaged in, and the mean is unsound if they are the majority.", "By our own rule, a cell is partly crystallised if its cations' strongest Bragg peak is over half a perfect crystal's. Glassy ones have 0.15 to 0.4 of it, and some lie between.", "The hybrid's gaps of these glasses can miss those of real films by about 2 eV either way. Silica's is 9.9 eV against a measured 8.9 (Afanas'ev and Stesmans, 2000).", "The quick quench leaves defects in some films, such as molecules of water, or silicon with under four anions."], "this_stack": {"electron_barrier_ev": -0.061, "hole_barrier_ev": 3.352, "r2scan_gap_at_one_k_point_ev": 1.28}, "mean_of_all_stacks": {"electron_barrier_ev": 0.109, "hole_barrier_ev": 3.181, "percent_with_a_gap": 100.0}, "partly_crystallised": false, "strongest_bragg_peak_of_the_cations": 0.256, "closest_pair_across_without_hydrogen": {"atoms": "S–O", "angstrom": 2.8}, "hydrogens_on_no_anion": 0, "oxygens_with_two_or_more_hydrogens": 2, "quench_ps": 14.1, "structure_from_learned_potential": {"lattice_angstrom": [[10.97, 0.0, 0.0], [-5.485, 9.5, 0.0], [0.0, 0.0, 24.007]], "sites_fractional": [["W", 0.1745, 0.6736, 0.0627], ["S", 0.8402, 0.3388, 0.9992], ["S", 0.8438, 0.3402, 0.1296], ["W", 0.3409, 0.006, 0.0649], ["S", 0.0062, 0.6722, 0.9985], ["S", 0.0092, 0.6731, 0.1288], ["W", 0.1744, 0.1724, 0.0642], ["S", 0.8411, 0.8389, 0.9988], ["S", 0.8415, 0.8405, 0.1292], ["W", 0.3414, 0.507, 0.0637], ["S", 0.0083, 0.1726, 0.9984], ["S", 0.0072, 0.1725, 0.1275], ["W", 0.5081, 0.8397, 0.0637], ["S", 0.175, 0.5057, 0.9978], ["S", 0.175, 0.5086, 0.1274], ["W", 0.5083, 0.3396, 0.0656], ["S", 0.1753, 0.0069, 0.9995], ["S", 0.1738, 0.0064, 0.1296], ["W", 0.6748, 0.6726, 0.0644], ["S", 0.3425, 0.3392, 0.9999], ["S", 0.3395, 0.3403, 0.1295], ["W", 0.8406, 0.0054, 0.0636], ["S", 0.5088, 0.6728, 0.9988], ["S", 0.5073, 0.6729, 0.129], ["W", 0.6754, 0.173, 0.0653], ["S", 0.3424, 0.8417, 0.9984], ["S", 0.3406, 0.8384, 0.1288], ["W", 0.8412, 0.5059, 0.0645], ["S", 0.5089, 0.1728, 0.0011], ["S", 0.5076, 0.1725, 0.1306], ["W", 0.0078, 0.8392, 0.0641], ["S", 0.6736, 0.5046, 0.9998], ["S", 0.675, 0.5068, 0.1301], ["W", 0.0081, 0.3399, 0.0633], ["S", 0.6748, 0.0076, 0.9991], ["S", 0.6749, 0.0051, 0.1292], ["O", 0.2856, 0.3385, 0.8636], ["O", 0.5005, 0.8798, 0.8088], ["O", 0.8861, 0.3921, 0.3985], ["O", 0.6535, 0.6951, 0.729], ["Nb", 0.2323, 0.3876, 0.3912], ["Nb", 0.5149, 0.0037, 0.3494], ["O", 0.1128, 0.9609, 0.6051], ["Nb", 0.7873, 0.0857, 0.6802], ["O", 0.8664, 0.3132, 0.2853], ["O", 0.885, 0.1438, 0.4567], ["O", 0.9637, 0.5841, 0.5743], ["O", 0.6314, 0.13, 0.4211], ["O", 0.3199, 0.0612, 0.4954], ["O", 0.456, 0.8352, 0.3091], ["Nb", 0.1935, 0.1222, 0.6558], ["O", 0.7023, 0.359, 0.6244], ["O", 0.0824, 0.2869, 0.346], ["O", 0.8134, 0.8319, 0.6358], ["O", 0.6647, 0.9567, 0.3689], ["O", 0.9521, 0.8102, 0.5312], ["O", 0.951, 0.7749, 0.7793], ["Zr", 0.6787, 0.9672, 0.456], ["O", 0.4925, 0.7119, 0.5872], ["O", 0.6649, 0.3873, 0.3576], ["Nb", 0.0714, 0.3433, 0.6336], ["O", 0.4245, 0.1, 0.7867], ["Nb", 0.6989, 0.6449, 0.6606], ["O", 0.3783, 0.0745, 0.3731], ["O", 0.4096, 0.8464, 0.6722], ["O", 0.3704, 0.1639, 0.6794], ["Nb", 0.2592, 0.9141, 0.4433], ["O", 0.0945, 0.5736, 0.3136], ["O", 0.6373, 0.6852, 0.3235], ["O", 0.3845, 0.8637, 0.4102], ["O", 0.5071, 0.4834, 0.6454], ["O", 0.9268, 0.4887, 0.771], ["Nb", 0.5045, 0.2372, 0.6168], ["O", 0.0556, 0.1136, 0.5354], ["O", 0.419, 0.263, 0.2638], ["Nb", 0.4777, 0.2602, 0.3401], ["O", 0.0927, 0.7418, 0.6629], ["Nb", 0.7705, 0.47, 0.5566], ["O", 0.155, 0.5315, 0.6648], ["O", 0.7047, 0.5933, 0.5773], ["O", 0.1268, 0.7589, 0.4863], ["O", 0.1851, 0.73, 0.7615], ["O", 0.9399, 0.8815, 0.2965], ["Nb", 0.333, 0.4508, 0.8024], ["O", 0.3424, 0.5726, 0.3663], ["O", 0.457, 0.2455, 0.8888], ["O", 0.6647, 0.942, 0.7309], ["O", 0.9822, 0.3111, 0.5624], ["O", 0.5675, 0.7568, 0.4353], ["O", 0.1339, 0.0717, 0.8309], ["Nb", 0.9126, 0.9439, 0.5688], ["O", 0.1012, 0.3503, 0.2218], ["Nb", 0.5219, 0.7389, 0.3606], ["O", 0.8209, 0.5921, 0.6877], ["O", 0.5549, 0.3278, 0.5432], ["O", 0.8305, 0.7964, 0.4132], ["O", 0.6736, 0.9967, 0.6176], ["Zr", 0.9668, 0.9747, 0.7834], ["O", 0.9187, 0.2949, 0.6857], ["Nb", 0.1014, 0.7776, 0.5851], ["Nb", 0.3813, 0.2604, 0.4959], ["O", 0.7966, 0.5444, 0.4741], ["Nb", 0.3316, 0.1797, 0.8281], ["O", 0.7731, 0.9176, 0.5226], ["O", 0.5613, 0.1448, 0.2996], ["Zr", 0.9406, 0.3101, 0.7883], ["O", 0.1188, 0.1319, 0.2637], ["O", 0.7204, 0.1821, 0.8093], ["Nb", 0.0407, 0.2586, 0.4961], ["O", 0.2425, 0.4438, 0.5812], ["Nb", 0.8316, 0.7231, 0.33], ["O", 0.2774, 0.8019, 0.5759], ["Nb", 0.572, 0.0594, 0.7692], ["Nb", 0.2821, 0.6876, 0.7077], ["Nb", 0.5955, 0.7758, 0.7895], ["O", 0.2702, 0.9585, 0.8749], ["O", 0.1564, 0.422, 0.7827], ["Nb", 0.9879, 0.239, 0.2718], ["Nb", 0.7202, 0.3273, 0.4363], ["O", 0.3628, 0.3367, 0.3596], ["O", 0.4934, 0.6145, 0.8359], ["O", 0.8482, 0.06, 0.2432], ["O", 0.77, 0.3178, 0.5094], ["O", 0.7711, 0.8687, 0.8217], ["O", 0.9497, 0.1067, 0.6331], ["O", 0.3809, 0.3219, 0.7705], ["O", 0.0877, 0.0127, 0.7145], ["O", 0.8401, 0.5908, 0.2818], ["O", 0.9205, 0.1215, 0.7546], ["O", 0.2212, 0.2548, 0.4555], ["O", 0.5326, 0.9379, 0.5141], ["O", 0.5126, 0.2971, 0.4407], ["O", 0.3293, 0.2368, 0.5832], ["O", 0.9318, 0.6472, 0.3791], ["O", 0.4395, 0.4686, 0.5055], ["Nb", 0.9872, 0.6598, 0.7369], ["O", 0.6473, 0.147, 0.6995], ["Nb", 0.9163, 0.4874, 0.3238], ["O", 0.1387, 0.4244, 0.4521], ["O", 0.479, 0.0688, 0.5978], ["Nb", 0.9357, 0.7351, 0.4499], ["O", 0.3958, 0.6314, 0.7434], ["O", 0.1905, 0.2911, 0.6712], ["O", 0.9688, 0.293, 0.8675], ["O", 0.1061, 0.9053, 0.4099], ["Nb", 0.4322, 0.5199, 0.5774], ["Nb", 0.4872, 0.8909, 0.5872], ["H", 0.8601, 0.9786, 0.243], ["H", 0.0786, 0.0366, 0.2795], ["H", 0.2215, 0.1813, 0.2628], ["H", 0.4561, 0.2233, 0.2375], ["H", 0.3438, 0.9526, 0.8948], ["H", 0.4441, 0.3029, 0.9162], ["H", 0.237, 0.8848, 0.8471], ["H", 0.0583, 0.3243, 0.8852]]}, "structure_after_r2scan": {"lattice_angstrom": [[10.97, 0.0, 0.0], [-5.485, 9.5, 0.0], [0.0, 0.0, 24.007]], "sites_fractional": [["W", 0.1819, 0.6749, 0.0578], ["S", 0.8482, 0.3408, 0.9933], ["S", 0.8503, 0.3416, 0.1244], ["W", 0.3482, 0.0077, 0.0592], ["S", 0.0143, 0.6746, 0.993], ["S", 0.0159, 0.6746, 0.1239], ["W", 0.1821, 0.1746, 0.0588], ["S", 0.8487, 0.8407, 0.993], ["S", 0.8484, 0.8415, 0.124], ["W", 0.3489, 0.5087, 0.0582], ["S", 0.016, 0.1747, 0.9931], ["S", 0.0146, 0.1738, 0.123], ["W", 0.5158, 0.8414, 0.0583], ["S", 0.1822, 0.508, 0.9924], ["S", 0.1827, 0.5099, 0.1229], ["W", 0.5156, 0.3413, 0.0593], ["S", 0.1818, 0.0083, 0.9938], ["S", 0.1815, 0.0079, 0.1244], ["W", 0.682, 0.6744, 0.0586], ["S", 0.3496, 0.3413, 0.9937], ["S", 0.3481, 0.342, 0.1242], ["W", 0.8483, 0.0074, 0.0581], ["S", 0.516, 0.675, 0.9929], ["S", 0.5152, 0.6747, 0.1238], ["W", 0.6829, 0.1744, 0.0593], ["S", 0.3493, 0.8422, 0.9931], ["S", 0.3484, 0.8402, 0.1238], ["W", 0.8487, 0.5076, 0.0588], ["S", 0.5163, 0.1739, 0.9946], ["S", 0.5155, 0.1743, 0.1248], ["W", 0.0151, 0.8413, 0.0587], ["S", 0.6817, 0.5072, 0.9934], ["S", 0.6825, 0.5083, 0.1243], ["W", 0.0159, 0.3417, 0.0583], ["S", 0.6822, 0.0086, 0.993], ["S", 0.6821, 0.0068, 0.124], ["O", 0.2726, 0.3271, 0.8593], ["O", 0.489, 0.8689, 0.8045], ["O", 0.8771, 0.393, 0.3956], ["O", 0.6492, 0.6826, 0.7316], ["Nb", 0.2191, 0.393, 0.3945], ["Nb", 0.514, 0.0138, 0.3534], ["O", 0.1128, 0.9625, 0.6105], ["Nb", 0.785, 0.0704, 0.6822], ["O", 0.8656, 0.3214, 0.2831], ["O", 0.8869, 0.147, 0.4627], ["O", 0.9772, 0.5804, 0.574], ["O", 0.6295, 0.1338, 0.4246], ["O", 0.3177, 0.0702, 0.4974], ["O", 0.4552, 0.8476, 0.3117], ["Nb", 0.1918, 0.1219, 0.6605], ["O", 0.7082, 0.3551, 0.626], ["O", 0.0729, 0.2945, 0.3478], ["O", 0.8098, 0.8297, 0.6401], ["O", 0.6617, 0.9589, 0.3721], ["O", 0.9568, 0.8103, 0.5356], ["O", 0.9493, 0.7714, 0.7822], ["Zr", 0.6828, 0.9703, 0.4579], ["O", 0.4495, 0.6881, 0.597], ["O", 0.6584, 0.4006, 0.3601], ["Nb", 0.0618, 0.3382, 0.6369], ["O", 0.4166, 0.0937, 0.7815], ["Nb", 0.7007, 0.6398, 0.662], ["O", 0.375, 0.0813, 0.3776], ["O", 0.4109, 0.8611, 0.678], ["O", 0.3728, 0.1611, 0.6765], ["Nb", 0.2588, 0.9215, 0.4449], ["O", 0.0867, 0.5861, 0.3115], ["O", 0.6233, 0.6841, 0.3289], ["O", 0.3825, 0.8683, 0.4124], ["O", 0.5121, 0.4805, 0.6444], ["O", 0.9191, 0.4805, 0.776], ["Nb", 0.5115, 0.2384, 0.6159], ["O", 0.0505, 0.1126, 0.538], ["O", 0.4079, 0.2687, 0.2693], ["Nb", 0.4712, 0.2698, 0.3451], ["O", 0.0899, 0.7354, 0.6663], ["Nb", 0.781, 0.4674, 0.5582], ["O", 0.1601, 0.5322, 0.6587], ["O", 0.7311, 0.5978, 0.5822], ["O", 0.1283, 0.7642, 0.4868], ["O", 0.18, 0.713, 0.7624], ["O", 0.9223, 0.8845, 0.3018], ["Nb", 0.3198, 0.4404, 0.7985], ["O", 0.329, 0.5777, 0.3708], ["O", 0.4756, 0.2709, 0.8783], ["O", 0.6606, 0.9257, 0.7295], ["O", 0.9507, 0.293, 0.5713], ["O", 0.5623, 0.759, 0.4381], ["O", 0.1325, 0.0604, 0.8365], ["Nb", 0.9128, 0.9431, 0.5714], ["O", 0.1018, 0.3563, 0.2222], ["Nb", 0.5112, 0.7438, 0.3642], ["O", 0.8207, 0.5852, 0.6911], ["O", 0.5648, 0.3276, 0.5428], ["O", 0.8266, 0.7993, 0.4179], ["O", 0.6742, 0.9768, 0.6176], ["Zr", 0.9626, 0.9668, 0.7906], ["O", 0.9169, 0.286, 0.6916], ["Nb", 0.0988, 0.7753, 0.5887], ["Nb", 0.3816, 0.2675, 0.4984], ["O", 0.7978, 0.5457, 0.4769], ["Nb", 0.3293, 0.1768, 0.8266], ["O", 0.7757, 0.9117, 0.5232], ["O", 0.5604, 0.1587, 0.3055], ["Zr", 0.9291, 0.2943, 0.7879], ["O", 0.1173, 0.1382, 0.2699], ["O", 0.7054, 0.1658, 0.8045], ["Nb", 0.0375, 0.268, 0.5048], ["O", 0.205, 0.406, 0.5694], ["Nb", 0.8183, 0.7234, 0.3336], ["O", 0.277, 0.8104, 0.5791], ["Nb", 0.5569, 0.0444, 0.7636], ["Nb", 0.2806, 0.6885, 0.7054], ["Nb", 0.5891, 0.7652, 0.7898], ["O", 0.3062, 0.9852, 0.8791], ["O", 0.1448, 0.4126, 0.7777], ["Nb", 0.9872, 0.2437, 0.2709], ["Nb", 0.7198, 0.3345, 0.4374], ["O", 0.3496, 0.3382, 0.3655], ["O", 0.4794, 0.6025, 0.8337], ["O", 0.8518, 0.0663, 0.2402], ["O", 0.782, 0.3213, 0.5081], ["O", 0.7615, 0.8613, 0.8246], ["O", 0.9575, 0.1023, 0.6379], ["O", 0.365, 0.3096, 0.766], ["O", 0.1007, 0.0256, 0.7225], ["O", 0.8297, 0.5972, 0.2828], ["O", 0.9117, 0.104, 0.7548], ["O", 0.2258, 0.2744, 0.4631], ["O", 0.5322, 0.9274, 0.5171], ["O", 0.5126, 0.3069, 0.4422], ["O", 0.3388, 0.2521, 0.583], ["O", 0.9253, 0.6497, 0.3807], ["O", 0.4541, 0.484, 0.5166], ["Nb", 0.9818, 0.6506, 0.7413], ["O", 0.6487, 0.1342, 0.6953], ["Nb", 0.9084, 0.4915, 0.3207], ["O", 0.12, 0.4238, 0.4553], ["O", 0.488, 0.0703, 0.5967], ["Nb", 0.9359, 0.7371, 0.4506], ["O", 0.3891, 0.624, 0.7389], ["O", 0.2032, 0.3031, 0.6675], ["O", 0.9661, 0.2511, 0.8619], ["O", 0.1035, 0.9087, 0.4111], ["Nb", 0.3978, 0.4959, 0.5848], ["Nb", 0.4864, 0.8862, 0.59], ["H", 0.8498, 0.9799, 0.2504], ["H", 0.074, 0.0414, 0.2839], ["H", 0.2203, 0.1845, 0.2682], ["H", 0.45, 0.2396, 0.2407], ["H", 0.3893, 0.0041, 0.9], ["H", 0.4717, 0.3292, 0.9079], ["H", 0.2808, 0.9013, 0.8574], ["H", 0.0467, 0.2648, 0.8832]]}, "definitions": "The barrier for holes is the channel's valence edge less the insulator's, and that for electrons is the insulator's conduction edge less the channel's. By our own rule, the glass's valence edge passes over one filled level for every 20 anions, which in oxides usually puts it 0.2 to 0.7 eV under the highest, and with nitrogen can put it further. Its conduction edge passes over up to as many empty levels that are spread over fewer than ten atoms.", "run_times": ["r²SCAN and HSE06 on the channel in our DFT code, 2 runs (3 to 12 atoms): 22 to 28 s each on 16 vCPUs (AMD EPYC, Intel Xeon).", "melt, quench and vibrations of the glass with PET-MAD, 6 runs (100 atoms): 1,898 to 2,114 s each on 4 vCPUs (AMD EPYC).", "r²SCAN relaxation of the glass in our DFT code, 6 runs (100 atoms): 199 to 458 s each on 16 vCPUs (AMD EPYC).", "levels of the glass in our DFT code, once with HSE06 and twice with dielectric-dependent PBE0, 6 runs (100 atoms): 321 to 491 s each on 16 vCPUs (AMD EPYC, Intel Xeon).", "melt and quench of the film with PET-MAD, 16 runs (119 atoms): 1,903 to 3,352 s each on 4 vCPUs (AMD EPYC).", "relaxation of the sheet on the film with PET-MAD and D3, 16 runs (155 atoms): 372 to 665 s each on 4 vCPUs (AMD EPYC, Intel Xeon).", "r²SCAN+rVV10 relaxation of the stack in our DFT code, 16 runs (155 atoms): 57 to 175 s each on 16 vCPUs (AMD EPYC, Intel Xeon)."]}